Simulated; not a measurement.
{"formula": "SnGe5Te7", "space_group": "Cmc2_1", "property": "plasma frequency and Fermi velocity", "method": {"name": "r²SCAN+rVV10", "program": "The DFT code and BoltzTraP2 26.3.1", "known_error": "In our tests on 28 metals, its plasma frequencies missed the measured ones by 13% in the median and were mostly too high, most of all in the magnets Fe and FeSn, at 1.7 and 2.6 times the measured."}, "notes": ["BoltzTraP2 interpolated the bands from 1104 irreducible k-points. The sums over the Fermi surface are at 300 K, without spin–orbit coupling. The plasma frequency is Drude's, unscreened. All electrons are taken to have one mean free path λ, which isn't calculated. Correlations that make electrons heavier are left out."], "values": {"plasma_frequency_eV": 2.46, "rms_fermi_velocity_1e5_m_per_s": 3.47, "resistivity_times_mean_free_path_1e-16_ohm_m2": 30.9, "lowest_plasma_frequency_eV": 1.4, "highest_plasma_frequency_eV": 3.2, "resistivity_times_mean_free_path_along_best_axis_1e-16_ohm_m2": 19.6, "resistivity_times_mean_free_path_along_worst_axis_1e-16_ohm_m2": 77.4}, "structure": {"cell": {"a": 4.103, "b": 13.884, "c": 25.43}, "sites": [["Sn", "4a", 0, 0.1641, 0], ["Ge", "4a", 0, 0.0001, 0.2676], ["Ge", "4a", 0, 0.2633, 0.3521], ["Ge", "4a", 0, 0.283, 0.6991], ["Ge", "4a", 0, 0.427, 0.1332], ["Ge", "4a", 0, 0.4517, 0.9185], ["Te", "4a", 0, 0.0885, 0.1691], ["Te", "4a", 0, 0.101, 0.8862], ["Te", "4a", 0, 0.1739, 0.4505], ["Te", "4a", 0, 0.1959, 0.6012], ["Te", "4a", 0, 0.3681, 0.8119], ["Te", "4a", 0, 0.3621, 0.2416], ["Te", "4a", 0, 0.4791, 0.5255]], "relaxed_in": "r²SCAN+rVV10", "starting_structure": "a calculated one from the Alexandria database"}, "ground_state": {"method": "r²SCAN+rVV10", "program": "dft", "energy_above_hull_meV_per_atom": 53, "magnetic_order": "none"}, "notes_on_the_results": {"notes": ["The plasma frequency is 3.20 eV along a, 2.45 along b and 1.40 along c, with a root mean square of 2.46. On their own k-mesh, these sums have 0.54 states per eV and atom at the Fermi level.", "The resistivity times λ is 19.6 × 10⁻¹⁶ Ω m² along a, 30.3 along b and 77.4 along c, with a harmonic mean of 30.9."]}, "run_times": {"this_property": ["r²SCAN+rVV10 single point with band energies, 10 runs (26 atoms, 80 k-points): from 1.7 min (bands at 44 k-points) to 6.4 min (bands at 552 k-points) on 16 vCPUs, summing to 34 min.", "BoltzTraP2, band interpolation and Boltzmann transport, 5 runs (26 atoms, 11 bands): from 2 s (44 irreducible k-points) to 11 s (1,104 irreducible k-points) on 4 vCPUs (Intel Xeon), summing to 22 s.", "Together these used 9.2 vCPU-hours."]}}